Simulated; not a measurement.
{"formula": "VPt9Al2", "space_group": "P4/mmm", "property": "orbital make-up of the electronic states", "method": {"name": "r²SCAN, with Löwdin's projections of the states", "program": "our DFT code", "known_error": "In our tests on 61 crystals, our DFT code and VASP agreed within 0.05 eV on a centre and 1 point on a share nine times in ten, but another choice of orbitals often changes a share by 10 to 60% of itself, and typically moves a centre by 0.1 eV, or by 0.3 for an early metal's d and 0.7 for a metal's p."}, "notes": ["Our DFT code projects the states on free atoms' orbitals, made orthogonal by Löwdin's method, and our own script averages over energy, so counts and shares are approximate.", "A shell's centre is the mean energy of the middle 80% of its filled states, over all its element's atoms, and its marks are the means around their 10% and 90% points. Its count includes its share of the bonds, so a formally empty shell has one too.", "Energies are from the Fermi level, and states are counted down to −12 eV, or −17 for V 3d and Al 3p. A shell may have gaps between its marks, so its centre is a mean and needn't be a level. Weight in a distant band can pull a mark far out, and the centre too.", "Densities of states are of both spins, and are converged to about 5%, except beside narrow peaks and in dips. Those at the Fermi level are averaged over about 0.1 eV, so beside a steep edge they take in its tail.", "The rest of the states lies in shells that aren't named, such as most elements' outer s, or in no orbital, as between the atoms. Most metals' empty p shells aren't projected on, so their neighbours' counts and shares take in part of that weight.", "These states are calculated without spin–orbit coupling, which would split Pt 5d.", "The remaining notes are on the crystal's structure and ground state.", "A non-collinear magnetic order, of which none was calculated, may be lower.", "r²SCAN can give a metal moments that are too large, or that the real one lacks, and can choose the wrong order."], "caution": "The crystal's structure or ground state is in some doubt; see the notes after the results.", "values": {"filled_shells": {"V 3d": {"electrons_per_atom": 3.7, "centre_eV": -2.37, "lower_mark_eV": -5.8, "upper_mark_eV": -0.3}, "Pt 5d": {"electrons_per_atom": 8.9, "centre_eV": -3.76, "lower_mark_eV": -6.3, "upper_mark_eV": -1.2}, "Al 3p": {"electrons_per_atom": 2.1, "centre_eV": -5.12, "lower_mark_eV": -8.1, "upper_mark_eV": -1.7}}, "states_at_the_fermi_level_per_eV_per_atom": 0.62, "mean_states_per_eV_per_atom_in_ranges_from_the_fermi_level": {"−1.5 to 0 eV": 0.75, "−0.3 to 0 eV": 0.73, "0 to 0.3 eV": 0.5, "0 to 1.5 eV": 0.52}, "shares_at_the_fermi_level_percent": {"Pt 5d": 81, "V 3d": 11, "Al 3p": 3, "the rest": 6}, "states_at_the_fermi_level_per_eV_per_atom_of_its_element": {"V 3d": 0.8, "Pt 5d": 0.67, "Al 3p": 0.098}}, "structure": {"cell": {"a": 3.89, "c": 11.676}, "sites": [["V", "1a", 0, 0, 0], ["Pt", "1c", 0.5, 0.5, 0], ["Pt", "2e", 0, 0.5, 0.5], ["Pt", "2h", 0.5, 0.5, 0.3328], ["Pt", "4i", 0, 0.5, 0.1649], ["Al", "2g", 0, 0, 0.3364]], "relaxed_in": "r²SCAN", "starting_structure": "a calculated one, made by putting other elements into a structure from the Materials Project or the Crystallography Open Database and relaxing it with the learned potential PET-OMat"}, "ground_state": {"method": "r²SCAN", "program": "our DFT code", "energy_above_hull_meV_per_atom": 0, "magnetic_order": "ferromagnetic", "kind_of_order_is_decided_in_this_method": false}, "notes_on_the_results": {"notes": ["Within 1.5 eV of the Fermi level the density of states, per eV and atom and averaged over about 0.1 eV, is highest (1.02) at −1.20 eV. Within 1.5 eV of the Fermi level it is lowest (0.29) at +0.60 eV.", "The remaining notes are on the crystal's structure and ground state.", "The magnetic order is undecided, since the lowest states are too close to rank with confidence."]}, "run_times": {"this_property": ["Our DFT code, r²SCAN single point with density of states, 2 runs (12 atoms, 1,734-point k-mesh for the density of states, spin-polarised): 43 s (243 k-points) and 85 s (980 k-points) on 16 vCPUs (AMD EPYC)."]}}